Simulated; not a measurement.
{"formula": "SrZn2Sb2", "space_group": "P-3m1", "property": "point defect", "of": {"defect": "Sr on Zn's site"}, "method": {"name": "r²SCAN+rVV10 supercell at one k-point, searched from several starting structures in PBEsol, corrected for its size, and set against HSE06's band edges", "program": "VASP 6.6.1, with our DFT code for the band edges and the permittivity, and pydefect 0.10.1 for the correction", "known_error": "This sort of defect wasn't checked systematically, but donors' levels deeper than 0.1 eV were 0.4 eV from measured ones on average, and anion vacancies' 0.6 eV; formation energies were 0.5 eV off for Schottky and Frenkel pairs, nearly all in halides, and a like calculation of neutral oxygen vacancies was 0.8 eV off; those tests had no host whose gap r²SCAN closes."}, "notes": ["An electron that might trap itself beside it wasn't sought. Only the nearest neighbours are listed, so longer bonds may be left out."], "caution": "Some of these results are doubtful; see the notes after them.", "structure": {"cell": {"a": 4.486, "c": 7.684}, "sites": [["Sr", "1a", 0, 0, 0], ["Zn", "2d", "1/3", "2/3", 0.3669], ["Sb", "2d", "1/3", "2/3", 0.729]], "relaxed_in": "r²SCAN+rVV10", "starting_structure": "a measured one from the Crystallography Open Database"}, "values": {"host_band_gap_eV": 0.38, "stable_charges": [0], "transition_levels": [], "formation_energy_with_fermi_level_at_valence_band_top_eV": {"0": 1.7}, "formation_energy_with_fermi_level_in_mid_gap_eV": 1.7, "growth_for_these_energies": {"favours_the_defect": "most", "chemical_potentials_from_elements_at_0_K_eV": {"Sr": -2.19, "Zn": -0.06}, "in_equilibrium_with": ["solid Sr₂ZnSb₂ (structure by analogy)"]}, "opposite_growth": {"chemical_potentials_from_elements_at_0_K_eV": {"Sr": -2.74, "Zn": -0.02}, "in_equilibrium_with": ["solid ZnSb from the Materials Project", "solid Sr₄Zn₅₁ from the Materials Project"], "adds_to_formation_energy_eV": 0.6}}, "ground_state": {"method": "r²SCAN+rVV10", "program": "our DFT code", "energy_above_hull_meV_per_atom": 0, "magnetic_order": "none"}, "notes_on_the_results": {"notes": ["Charges from +2 to −2 were calculated, in a supercell of 50 atoms whose images lie 10.9 Å apart. There, at one mean-value k-point, away from Γ, VASP relaxed 15 defect structures with PBEsol, and then, with r²SCAN+rVV10, the best at each charge that the defect held. A relaxation stops, often at its first step in the second functional, once it is predicted to gain under 4 meV more in the first or 8 meV in the second, and that gain is counted. One that runs out of steps may have up to 50 meV left. The size correction (after Kumagai and Oba) uses a static permittivity of 18 to 21 by axis, from our DFT code's perturbation theory with r²SCAN. That functional gives this crystal next to no gap, so the permittivity is a rough one, from a coarse k-mesh that avoids the points of high symmetry.", "Aligned by the mean electrostatic potential, HSE06's valence-band top lies 0.15 eV below r²SCAN+rVV10's, and its conduction-band bottom 0.25 eV above r²SCAN+rVV10's, whose bands overlap by 0.02 eV with the supercell's settings. Since its bands meet or nearly do, r²SCAN+rVV10's edges needn't be the same states as HSE06's, so whatever rests on them is rough. Spin–orbit coupling is left out, and may narrow that gap by up to a few tenths of an eV. Unless it is said below, a deep level stays put while those edges move, so its depth changes by that edge's shift.", "The defect is neutral at every Fermi level, with no level in the gap.", "At a charge of 0, it has 4 Sb at 3.00 Å and 3 Zn at 3.27 to 3.32 Å, where Zn had 4 Sb at 2.69 to 2.78 Å and 3 Zn at 3.30 Å.", "The remaining notes are on the crystal's structure and ground state.", "Learned potentials relaxed some other structures of this formula and put them higher, and DFT didn't calculate them, so one may still be lower.", "The ground state's bands, in r²SCAN+rVV10, touch or overlap only slightly, and that functional can close a real gap."]}, "run_times": {"this_property": ["Our DFT code, r²SCAN single point, 2 runs (5 atoms): 6 s (75 k-points) and 9 s (847 k-points) on 4 vCPUs (AMD EPYC).", "Our DFT code, r²SCAN single point with band energies, 2 runs (5 atoms, 375 k-points): 7 s (bands at 9 k-points) and 15 s (bands at 203 k-points) on 4 vCPUs (AMD EPYC).", "Our DFT code, r²SCAN single point with band energies (5 atoms, 375 k-points, bands at 679 k-points): 8 s on 16 vCPUs (AMD EPYC).", "Our DFT code, HSE06 single point with band energies, 4 runs (5 atoms, 144 k-points): from 32 s (bands at 1 k-point) to 52 s (bands at 4 k-points) on 16 vCPUs (AMD EPYC), summing to 3.0 min.", "Our DFT code, r²SCAN single point with band energies (5 atoms, 196 k-points, bands at 4 k-points): 6 s on 4 vCPUs (AMD EPYC).", "Our DFT code, r²SCAN DFPT permittivity and Born charges with their ground state (5 atoms, 75 k-points): 2.4 min on 4 vCPUs (AMD EPYC).", "Our DFT code, r²SCAN DFPT Γ-point phonons with their ground state (5 atoms, 75 k-points): 4.7 min on 4 vCPUs (AMD EPYC).", "pydefect, finite-size charge corrections, 12 runs: 2 to 3 s each on 4 vCPUs (AMD EPYC), summing to 27 s.", "Its runs, timed or not, include those on the perfect crystal, and any on an element, but not those behind its hull of competing phases."]}}